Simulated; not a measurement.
{"material": "amorphous Zr₅₆La₃₆Hf₈ oxide", "family": "amorphous high-κ oxides", "design": {"base": "Zr", "second": "Hf", "second_percent": 8, "third": "La", "third_percent": 36, "fourth": null, "fourth_percent": 0, "nitrogen": 0}, "nominal_atomic_percent": {"Hf": 2.84, "La": 12.77, "O": 64.54, "Zr": 19.86}, "method": "One cell of this glass, which learned potentials quenched from the melt and DFT then relaxed. One cell's values scatter about the glass's. Springs kept the hot anions from pairing. So fast a quench leaves more disorder than a real glass has, and the composition may really crystallise or unmix. VASP then calculated the cells in r²SCAN+rVV10 at one k-point, without spin. A cell counts as relaxed if no force is over 0.15 eV/Å. A learned potential proposes how the ions follow a strain or a field, and directions in which it slides are pinned. That can leave one cell's modulus a fifth too high. The moduli are Voigt's averages, an upper bound. Neighbours are counted within 1.32 times the cation's usual distance to its three nearest anions, and their means are over the cations. The mean bond length averages each kind of bond's median. The formation energy is from the elements' crystals and molecules, whose runs had their own cutoff and k-meshes, with no correction. The electrons' responses are plain r²SCAN's. The spectrum is of independent electrons on a finer mesh, with the empty bands raised by HSE06's shift. Tauc's line is fitted where α is 30,000 to 200,000 per cm, and no gap is given where it ends well below the cells' lowest transitions. The index is at 633 nm, from ε∞ in a finite field, with that spectrum's dispersion.", "check_against_measurements": {"summary": "Against measurements on dense films and bulk glasses of oxides and oxynitrides, this method's mean error, and its root-mean-square error in a change, were: density 1% low and 5% (45 cases); Young's modulus 18% low and 21% (29 cases); index 1% high and 3% (34 cases); dielectric constant κ 3% low and 37% (76 cases); Tauc gap 13% low and 23% (31 cases, and 1 with no value). Over amorphous materials of all sorts, they were 1% high and 2% for 50 bond lengths, and 1% high and 13% for 53 coordination numbers. No formation energy or thermal conductivity was compared.", "properties": {"density": {"bar": "met", "least_change_taken_as_resolved": "12%"}, "Young's modulus": {"bar": "missed, with an error in a change of 21% (23% among films), against a bar of 11% and 64% for predicting no change", "least_change_taken_as_resolved": "26%"}, "refractive index": {"bar": "missed, with an error in a change of 4.1% among films, against a bar of 3.5% and 19% for predicting no change", "least_change_taken_as_resolved": "7%"}, "dielectric constant κ": {"bar": "missed, with an error in a change of 37% (45% among films), against a bar of 15% and 90% for predicting no change", "least_change_taken_as_resolved": "57%"}, "Tauc gap": {"bar": "missed, with an error in a change of 23%, against a bar of 9% and 39% for predicting no change", "least_change_taken_as_resolved": "26%"}, "mean bond length": {"bar": "missed, with an error in a change of 2.7% among films, against a bar of 2% and 22% for predicting no change", "least_change_taken_as_resolved": "4%"}, "mean coordination number": {"bar": "missed, with an error in a change of 13% (15% among films), against a bar of 10% and 69% for predicting no change", "least_change_taken_as_resolved": "17%"}}}, "known_limit": "In the comparison with measurements, five of nine films with much La or Zr had a calculated κ of 1.6 to 1.8 times the measured one, though two of LaLuO₃ had a third too little. So a rise in κ that comes from adding either may not be real.", "atoms_in_the_cell": {"Hf": 3, "La": 12, "O": 64, "Zr": 20}, "density_g_per_cm3": 6.129, "youngs_modulus_gpa": 101.994, "mean_coordination": 6.743, "mean_bond_length_angstrom": 2.29, "formation_energy_ev_per_atom": -3.706, "bulk_modulus_gpa": 93.18, "shear_modulus_gpa": 38.706, "failures": [], "structure_from_the_learned_potential": {"cubic_cell_side_angstrom": 11.124, "positions_angstrom": {"Hf": [[0.875, 1.333, 6.906], [1.973, 0.391, 3.922], [10.897, 0.665, 1.39]], "La": [[9.124, 3.663, 2.677], [7.179, 1.252, 6.483], [9.119, 2.243, 9.895], [2.45, 2.919, 1.397], [9.002, 7.347, 4.118], [4.902, 8.892, 4.301], [4.058, 10.44, 0.906], [9.685, 8.942, 0.239], [4.241, 1.921, 9.306], [6.76, 7.049, 0.532], [6.189, 5.366, 3.831], [10.975, 5.516, 0.296]], "O": [[10.88, 0.255, 8.196], [0.236, 3.174, 6.922], [4.841, 10.633, 9.394], [11.074, 2.621, 1.016], [8.703, 8.924, 9.201], [2.4, 9.607, 7.783], [3.246, 8.609, 2.282], [8.908, 0.637, 0.673], [6.76, 7.611, 5.024], [2.256, 1.215, 8.271], [4.286, 7.231, 0.016], [0.065, 10.698, 10.826], [2.606, 0.868, 10.896], [5.32, 2.922, 7.269], [2.423, 1.551, 5.55], [4.903, 3.368, 4.11], [8.11, 0.393, 8.598], [3.508, 1.098, 2.822], [7.717, 0.867, 3.543], [2.776, 4.071, 9.014], [0.489, 6.338, 9.383], [6.814, 9.725, 0.209], [2.468, 9.661, 4.62], [5.57, 7.432, 2.508], [10.738, 4.885, 4.372], [6.889, 3.243, 2.6], [9.784, 10.538, 2.658], [8.36, 5.813, 2.428], [7.894, 6.098, 8.186], [5.273, 5.134, 1.491], [2.451, 5.307, 0.674], [1.352, 10.527, 2.166], [9.28, 6.779, 10.55], [3.387, 6.611, 8.58], [8.787, 10.767, 5.814], [4.026, 6.375, 4.44], [8.353, 3.766, 0.38], [0.282, 1.433, 3.35], [5.733, 1.476, 1.101], [4.221, 3.365, 11.046], [10.984, 8.686, 7.732], [2.776, 4.453, 6.182], [1.832, 6.557, 2.997], [5.25, 1.045, 5.221], [6.921, 9.734, 7.244], [0.046, 8.38, 4.477], [10.949, 3.802, 9.647], [4.583, 8.197, 6.742], [10.527, 5.607, 7.157], [8.848, 7.984, 6.695], [6.632, 2.719, 9.668], [5.716, 10.518, 2.766], [8.169, 8.648, 2.151], [2.668, 9.306, 10.362], [9.28, 2.353, 5.086], [0.043, 7.744, 1.421], [5.687, 5.619, 6.875], [8.156, 5.064, 5.081], [1.839, 6.966, 6.064], [5.95, 8.127, 9.088], [0.362, 11.009, 5.513], [8.304, 3.316, 7.577], [2.259, 3.786, 3.46], [5.908, 5.177, 10.015]], "Zr": [[6.765, 10.041, 9.31], [7.638, 10.59, 1.955], [1.594, 10.777, 9.517], [9.76, 0.529, 4.347], [3.722, 6.632, 1.966], [9.768, 7.002, 8.459], [6.688, 4.405, 8.268], [5.694, 1.58, 3.202], [9.564, 4.16, 6.081], [9.335, 9.966, 7.562], [6.825, 7.643, 7.069], [3.806, 6.31, 6.498], [1.583, 5.24, 4.493], [3.828, 5.346, 10.267], [1.248, 8.841, 6.211], [3.895, 8.558, 8.899], [4.005, 2.798, 5.7], [6.286, 3.464, 0.552], [0.963, 4.635, 8.317], [1.216, 8.532, 2.823]]}}, "structure_relaxed_by_dft": {"cubic_cell_side_angstrom": 11.102, "positions_angstrom": {"Hf": [[0.872, 1.342, 6.884], [1.957, 0.379, 3.914], [10.867, 0.673, 1.374]], "La": [[9.115, 3.675, 2.675], [7.139, 1.22, 6.467], [9.125, 2.235, 9.853], [2.427, 2.912, 1.413], [9.001, 7.337, 4.101], [4.903, 8.891, 4.311], [4.051, 10.418, 0.904], [9.682, 8.899, 0.261], [4.232, 1.914, 9.304], [6.764, 7.025, 0.543], [6.177, 5.369, 3.824], [10.949, 5.451, 0.249]], "O": [[10.846, 0.276, 8.175], [0.257, 3.191, 6.862], [4.809, 10.6, 9.397], [11.057, 2.641, 0.994], [8.665, 8.899, 9.203], [2.396, 9.576, 7.778], [3.246, 8.597, 2.282], [8.883, 0.684, 0.683], [6.761, 7.612, 5.009], [2.26, 1.206, 8.24], [4.263, 7.24, 0.004], [0.028, 10.683, 10.791], [2.569, 0.877, 10.892], [5.299, 2.914, 7.255], [2.41, 1.547, 5.524], [4.909, 3.364, 4.109], [8.085, 0.384, 8.596], [3.499, 1.092, 2.811], [7.696, 0.873, 3.554], [2.797, 4.038, 9.029], [0.521, 6.323, 9.341], [6.77, 9.708, 0.222], [2.461, 9.625, 4.606], [5.562, 7.419, 2.514], [10.701, 4.889, 4.329], [6.875, 3.238, 2.582], [9.758, 10.527, 2.64], [8.328, 5.819, 2.393], [7.894, 6.059, 8.142], [5.26, 5.139, 1.461], [2.443, 5.286, 0.696], [1.333, 10.498, 2.157], [9.273, 6.748, 10.506], [3.384, 6.568, 8.575], [8.79, 10.754, 5.811], [4.008, 6.346, 4.435], [8.355, 3.787, 0.353], [0.281, 1.442, 3.322], [5.754, 1.443, 1.092], [4.224, 3.344, 11.063], [10.964, 8.678, 7.752], [2.74, 4.452, 6.237], [1.833, 6.537, 3.01], [5.215, 1.04, 5.209], [6.902, 9.727, 7.224], [0.038, 8.369, 4.483], [10.955, 3.783, 9.557], [4.583, 8.177, 6.747], [10.53, 5.62, 7.109], [8.835, 7.983, 6.688], [6.62, 2.696, 9.648], [5.709, 10.498, 2.782], [8.159, 8.646, 2.139], [2.624, 9.279, 10.354], [9.261, 2.364, 5.063], [0.038, 7.696, 1.446], [5.687, 5.605, 6.835], [8.144, 5.072, 5.06], [1.833, 6.951, 6.068], [5.945, 8.105, 9.07], [0.374, 10.99, 5.487], [8.278, 3.281, 7.544], [2.276, 3.767, 3.517], [5.907, 5.159, 9.987]], "Zr": [[6.742, 10.014, 9.306], [7.615, 10.588, 1.936], [1.579, 10.762, 9.496], [9.733, 0.541, 4.336], [3.712, 6.628, 1.97], [9.759, 6.989, 8.432], [6.671, 4.383, 8.233], [5.677, 1.582, 3.194], [9.538, 4.158, 6.08], [9.308, 9.956, 7.571], [6.811, 7.623, 7.055], [3.804, 6.305, 6.497], [1.566, 5.237, 4.517], [3.838, 5.323, 10.275], [1.239, 8.832, 6.21], [3.874, 8.525, 8.915], [3.977, 2.797, 5.685], [6.295, 3.448, 0.541], [1.024, 4.654, 8.247], [1.218, 8.503, 2.832]]}}, "run_times": ["melt and quench on the learned potential PET-MAD-S 1.6 (with VASP's single points, to correct its pressure), 6 runs (96 to 104 atoms): 6,979 to 11,351 s each on 4 vCPUs (AMD EPYC).", "r²SCAN+rVV10 relaxation in VASP, 6 runs (96 to 104 atoms): 414 to 982 s each on 16 vCPUs (AMD EPYC, Intel Xeon).", "r²SCAN response to a field in VASP, 4 runs (99 to 104 atoms): 2,636 to 5,887 s each on 16 vCPUs (AMD EPYC).", "r²SCAN+rVV10 force constants in VASP, 4 runs (99 to 104 atoms): 734 to 1,305 s each on 16 vCPUs (AMD EPYC).", "r²SCAN+rVV10 elastic constants in VASP, 5 runs (99 to 104 atoms): 1,178 to 2,283 s each on 16 vCPUs (AMD EPYC, Intel Xeon).", "HSE06 levels in VASP, 4 runs (99 to 104 atoms): 374 to 587 s each on 16 vCPUs (AMD EPYC, Intel Xeon).", "r²SCAN optical spectrum in VASP, 4 runs (99 to 104 atoms): 1,081 to 1,777 s each on 16 vCPUs (AMD EPYC, Intel Xeon).", "r²SCAN response to a field in VASP (again, by damped steps, as the Born charges had missed their sum rule) (101 atoms): 7,551 s on 16 vCPUs (AMD EPYC).", "r²SCAN+rVV10 elastic constants in VASP, with no result: 1,789 s on 16 vCPUs (AMD EPYC)."]}